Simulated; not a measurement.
{"formula": "CsErZnSe3", "space_group": "Cmcm", "property": "relaxed structure and ground state", "method": {"name": "rev-vdW-DF2", "program": "VASP 6.6.1", "in_general": "The crystal is relaxed with density functional theory in VASP, a plane-wave PAW code, using rev-vdW-DF2, a nonlocal van der Waals functional, with spin. DFT starts from a learned potential's guess (PET-MAD or PET-OMat) where that lies near the starting structure, and from the starting structure too where the guess goes far. A few collinear magnetic orders are tried wherever a moment survives, and the relaxation keeps the starting symmetry unless such an order lowers it. All this is at 0 K, for perfectly ordered crystals, without zero-point energy, spin–orbit coupling or a Hubbard U. VASP gives the energies, forces and stresses, and our own optimiser moves the atoms and the cell, with the stress corrected for the finite cutoff.", "caveats": ["Holding 4f in the core can leave false steps in formation energy against La and Lu, which keep it in the valence. We haven't measured them in rev-vdW-DF2. A frozen 4f shell overstates the lanthanides' contraction. In our r²SCAN tests against measured cells, insulators' volumes were typically 2% too large with Pr or Nd and 1 to 2% too small with Dy to Tm, against 0.5% too large with Y, La or Lu.", "Our PAW files hold the 4f electrons of Er in the core, as those of a trivalent ion, so its 4f moments and levels are left out unless a method treats that shell by name."]}, "notes": ["Er is calculated as trivalent, with its 4f electrons held in the core, so their moment and levels are left out.", "Holding 4f in the core can leave false steps in formation energy against La and Lu, which keep it in the valence. We haven't measured them in rev-vdW-DF2. A frozen 4f shell overstates the lanthanides' contraction. In our r²SCAN tests against measured cells, insulators' volumes were typically 2% too large with Pr or Nd and 1 to 2% too small with Dy to Tm, against 0.5% too large with Y, La or Lu."], "values": {"volume_Å3_per_atom": 29.23, "density_g_per_cm3": 5.7, "formation_energy_eV_per_atom": -1.444, "band_gap_eV": 2.08, "least_direct_gap_eV": 2.08, "magnetic_order_without_4f_moments": "none"}, "structure": {"cell": {"a": 4.109, "b": 15.798, "c": 10.807}, "sites": [["Cs", "4c", 0, 0.2578, 0.25], ["Er", "4a", 0, 0, 0], ["Zn", "4c", 0, 0.5404, 0.25], ["Se", "4c", 0, 0.9441, 0.25], ["Se", "8f", 0, 0.3808, 0.5553]], "relaxed_in": "rev-vdW-DF2", "starting_structure": "a measured one from the Crystallography Open Database", "before_relaxation": {"space_group": "Cmcm", "cell": {"a": 4.117, "b": 15.816, "c": 10.857}, "sites": [["Cs", "4c", 0, 0.2589, 0.25], ["Er", "4a", 0, 0, 0], ["Zn", "4c", 0, 0.5405, 0.25], ["Se", "4c", 0, 0.9456, 0.25], ["Se", "8f", 0, 0.3819, 0.5566]]}}, "measured": ["Measured at 153 K: a = 4.117 Å, b = 15.816 Å and c = 10.857 Å (Mitchell et al., Inorganic Chemistry, 2002; COD 4317674). The relaxed volume is 0.8% smaller. In the measured cell, the relaxed fractional coordinates put every atom within 0.03 Å of its measured place."], "notes_on_the_results": {"notes": ["Relaxed CsErZnSe₃: space group Cmcm, 12 atoms in the primitive cell, 29.23 Å³ per atom, 5.70 g/cm³", "Neighbours: Cs has 8 Se (2 at 3.59, 4 at 3.67 and 2 at 3.83 Å). Er has 6 Se (2 at 2.84 and 4 at 2.85 Å) [ErSe₆ octahedron]. Zn has 4 Se (2 at 2.44 and 2 at 2.56 Å) [ZnSe₄ tetrahedron, angles 107 to 119°]. Se1 has 2 Zn at 2.56 Å (107° apart), 2 Er at 2.84 Å and 2 Cs at 3.59 Å. Se2 has 1 Zn at 2.44 Å, 2 Er at 2.85 Å and 3 Cs (2 at 3.67 and 1 at 3.83 Å). The shortest Er–Zn distance is 3.45 Å.", "Formation energy: −1.444 eV per atom, from bcc Cs (space group Im-3m), hcp Er (space group P6_3/mmc), hcp Zn (space group P6_3/mmc) and trigonal Se (space group P3_121).", "Magnetism: no moments survive from a start with parallel spins. Er's 4f moment is left out, since its 4f electrons are held in the core.", "Band gap (rev-vdW-DF2): 2.08 eV, direct, at Γ."]}, "run_times": {"this_calculation": ["The learned potential PET-OMat, first guess at the structure, which DFT may not use (12 atoms): 10 s on 4 vCPUs (AMD EPYC).", "VASP, rev-vdW-DF2 single point, 2 runs (12 atoms): 76 s (20 k-points, spin-polarised, light settings) and 1.8 min (81 k-points) on 16 vCPUs.", "The learned potential PET-OMat, finite-difference Hessian to precondition DFT's relaxation (12 atoms): 15 s on 4 vCPUs (AMD EPYC).", "VASP, rev-vdW-DF2 relaxation (12 atoms, 20 k-points, 3 steps): 1.9 min on 16 vCPUs (AMD EPYC).", "VASP, rev-vdW-DF2 single point with band energies (12 atoms, 48 k-points, bands at 57 k-points): 4.2 min on 16 vCPUs (AMD EPYC).", "Together these used 2.5 vCPU-hours."]}}